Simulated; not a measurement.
{"formula": "Li2La2Ti3O10", "space_group": "I4/mmm", "property": "lattice thermal conductivity", "of": {"temperature_K": 300}, "method": {"name": "harmonic phonons by finite displacements in r²SCAN", "program": "Our DFT code for the forces and phonopy 4.13 for the interpolation, with our own scripts for the force constants and sums", "known_error": "In our tests of r²SCAN, 11 of 136 crystals with a measured structure had an imaginary mode, and in 7 crystals whose lowest mode was at 20i to 73i cm⁻¹, VASP's lay within 9 cm⁻¹ of it."}, "notes": ["Wavevectors q are in the reciprocal axes of the conventional cell.", "The remaining notes are on the crystal's structure and ground state.", "The gap in r²SCAN is typically 20 to 30% too narrow, by our tests."], "values": {"conductivity_W_per_m_K": null}, "structure": {"cell": {"a": 3.851, "c": 26.351}, "sites": [["Li", "4d", 0, 0.5, 0.25], ["La", "4e", 0, 0, 0.4183], ["Ti", "2a", 0, 0, 0], ["Ti", "4e", 0, 0, 0.1591], ["O", "4c", 0, 0.5, 0], ["O", "4e", 0, 0, 0.0731], ["O", "4e", 0, 0, 0.2261], ["O", "8g", 0, 0.5, 0.144]], "relaxed_in": "r²SCAN", "starting_structure": "a calculated one from the Materials Project"}, "ground_state": {"method": "r²SCAN", "program": "our DFT code", "energy_above_hull_meV_per_atom": 15, "magnetic_order": "none"}, "notes_on_the_results": {"notes": ["No conductivity was calculated, since the Boltzmann equation needs every phonon to be real.", "There are imaginary modes at 2 of the 4 wavevectors that were calculated. The lowest calculated mode is 191i cm⁻¹ at q = (1/2, 1/2, 0). It has 100% of its kinetic energy on O, and moves the atoms mostly perpendicular to c. O moves furthest. So the crystal would distort at 0 K, unless zero-point motion prevents it. Heat can make such a structure stable, which harmonic phonons can't show."]}, "run_times": {"this_property": ["Our DFT code, r²SCAN single point (17 atoms, 200 k-points): 17 s on 4 vCPUs (AMD EPYC).", "Our DFT code, r²SCAN single point, 50 runs: from 15 s (17 atoms, 200 k-points) to 70 s (34 atoms, 100 k-points) on 16 vCPUs, summing to 25 min.", "Our DFT code, r²SCAN DFPT permittivity and Born charges with their ground state (17 atoms, 81 k-points, further k-points of its own for the field's response): 15 s on 16 vCPUs (AMD EPYC).", "phonopy, phonon spectrum and thermal properties from given force constants (17 atoms): 4 s on 4 vCPUs (AMD EPYC).", "phonopy, phonon density of states from given force constants (17 atoms): 2 s on 4 vCPUs (AMD EPYC).", "Together these used 6.7 vCPU-hours."]}}